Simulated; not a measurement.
{"formula": "Cs2Sr2BiAs", "space_group": "P4mm", "property": "spin–orbit splittings at the band edges", "method": {"name": "r²SCAN with spin–orbit coupling", "program": "dft", "known_error": "In our tests on 11 semiconductors with no atom heavier than tellurium, r²SCAN's split-off energies were typically 5% under the measured ones (in Carrier and Wei, arXiv:cond-mat/0403409), while its gaps are usually too narrow, and its spin splittings have had only one test against measurement (Sakano et al., arXiv:1205.3005)."}, "notes": ["The bands, and so the gap, were made self-consistent with spin–orbit coupling, with no atom moved.", "The remaining notes are on the crystal's structure and ground state.", "Without spin–orbit coupling, the gap in r²SCAN+rVV10 of a compound of Pb, Bi or Po can be far wider than the real one, as it is in PbTe and Bi₂Te₃.", "With spin–orbit coupling a gap in r²SCAN+rVV10 is usually too narrow, so it needn't be nearer the real one than the gap without."], "values": {"r²SCAN_gap_without_the_coupling_eV": 1.42, "r²SCAN_gap_with_the_coupling_eV": 1.05, "valence_top_at": "Γ", "conduction_bottom_at": "Γ", "valence_spin_splitting_meV": 0, "valence_spin_splitting_coefficient_α_eV_Å": "under 0.05", "conduction_spin_splitting_meV": 0, "conduction_spin_splitting_coefficient_α_eV_Å": 0.15}, "structure": {"cell": {"a": 5.572, "c": 8.637}, "sites": [["Cs", "1a", 0, 0, 0], ["Cs", "1b", 0.5, 0.5, 0.2515], ["Sr", "2c", 0.5, 0, 0.6469], ["Bi", "1a", 0, 0, 0.4314], ["As", "1b", 0.5, 0.5, 0.8159]], "relaxed_in": "r²SCAN+rVV10", "starting_structure": "a calculated one from the Open Quantum Materials Database"}, "ground_state": {"method": "r²SCAN+rVV10", "program": "dft", "energy_above_hull_meV_per_atom": 19, "magnetic_order": "none"}, "notes_on_the_results": {"notes": ["Without the coupling, neither edge is a threefold level that lies clear of the other bands, so no split-off energy is given.", "Spins at the valence edge: the band's two branches lie within 1 meV of each other. Near Γ they have no splitting that is linear in k, or one with a coefficient under 0.05 eV Å. The fit gives about 0.031, which is too small to be resolved here.", "Spins at the conduction edge: the band's two branches lie within 1 meV of each other. Near Γ they part by 2αk, with a linear coefficient α of 0.15 eV Å across [0 0 1] and next to nothing along it. The spins circle round the point at right angles to k, in Rashba's pattern. Their component along any one axis makes up at most 50% of their squared length, with each direction of k weighted by its splitting squared. Rashba's pattern makes up 100% of the spins' squared length, with the same weights."]}, "run_times": {"this_property": ["r²SCAN single point, 2 runs (6 atoms): 4 s (36 k-points) and 12 s (150 k-points) on 4 vCPUs.", "r²SCAN single point with band energies, 2 runs (6 atoms, 36 k-points): 8 s (bands at 43 k-points) and 8 s (bands at 6 k-points) on 4 vCPUs.", "r²SCAN+SOC single point with band energies (6 atoms, 36 k-points, with a search for the band edges over many further k-points): 12 s on 16 vCPUs (AMD EPYC).", "Together these used 5.3 vCPU-minutes."]}}